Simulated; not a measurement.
{"formula": "InTiF6", "space_group": "P-1", "property": "effective masses", "method": {"name": "r²SCAN+U without spin–orbit coupling or phonons, as the bare bands' conductivity masses, averaged over each edge's carriers at 300 K", "program": "The DFT code and BoltzTraP2 26.3.1"}, "notes": ["A carrier's mass is the harmonic mean over directions.", "The distance to the next band is the least at one k-point, among the states within 0.1 eV of the edge.", "A density-of-states mass is that of one band with both spins which would hold as many carriers.", "Spin–orbit coupling on its heavy atoms can change the masses markedly.", "The moments are held in their order, which a real crystal may have lost at 300 K. Another order, even of nearly the same energy, can halve or double a heavy mass.", "Values are capped at 50 mₑ. A heavier mass is only rough, and the interpolation's noise can make it far too light.", "These masses can depend strongly on the U, and with the same U two codes differed by a quarter in one of our tests. Real carriers in such a crystal may hop as small polarons, which are left out.", "Coordinates of k are in the reciprocal axes of the conventional cell.", "The remaining notes are on the crystal's structure and ground state.", "In our tests on five chlorides and bromides, the gap in r²SCAN with a U was up to 1.5 eV too narrow. We have tested no fluoride, whose gap may be several eV too narrow.", "r²SCAN+U can choose the wrong magnetic order, or give one to a crystal that really has none.", "A U can give moments to a compound with one d electron that really has none, as it does the metal SrVO₃, and VO₂, whose ions really pair.", "With a U, an order of the d orbitals can distort a crystal far more than it really does."], "caution": "Some of these results are doubtful; see the notes after them.", "values": {"electron_mass_mₑ": 3.3, "electron_masses_by_direction_mₑ": {"at 10° from [1−11]": 2.7, "at 9° from [11−1]": 2.9, "at 6° from [1−1−1]": 5.5}, "electron_density_of_states_mass_mₑ": 2.0, "effective_density_of_conduction_states_at_300_K_per_cm3": 7.2e+19, "conduction_bottom_at": "zone-boundary point k = (0.5, 0.5, 0)", "distance_to_the_next_conduction_band_of_its_spin_eV": 0.19, "distance_to_the_conduction_bottom_of_the_other_spin_eV": 0.41, "hole_mass_mₑ": 20, "hole_masses_by_direction_mₑ": {"at 16° from b": 11, "at 23° from [10−1]": 25, "at 18° from [1−11]": "over 50"}, "hole_density_of_states_mass_mₑ": 14, "effective_density_of_valence_states_at_300_K_per_cm3": 1.3e+21, "valence_top_at": "Γ", "distance_to_the_next_valence_band_of_its_spin_eV": "over 3", "distance_to_the_valence_top_of_the_other_spin_eV": "over 3"}, "structure": {"cell": {"a": 5.186, "b": 5.232, "c": 5.61, "alpha": 63.3, "beta": 62.69, "gamma": 60.95}, "sites": [["In", "1a", 0, 0, 0], ["Ti", "1h", 0.5, 0.5, 0.5], ["F", "2i", 0.1274, 0.7396, 0.7493], ["F", "2i", 0.2637, 0.6277, 0.2514], ["F", "2i", 0.3813, 0.1345, 0.7393]], "relaxed_in": "r²SCAN+U (U = 1.4 eV on Ti)", "starting_structure": "a calculated one from the Alexandria database"}, "ground_state": {"method": "r²SCAN+U", "program": "dft", "energy_above_hull_meV_per_atom": 4, "magnetic_order": "ferromagnetic", "kind_of_order_is_decided_in_this_method": false}, "notes_on_the_results": {"notes": ["Holes, whose edge lies at Γ: 10.6 mₑ at 16° from b, 25.1 at 23° from [10−1] and 76 at 18° from [1−11], with a harmonic mean of 20.3. Their density-of-states mass, that of one band with both spins which would hold as many carriers as all their valleys do, is 13.7 mₑ. At the edge's own wavevector, the next band of its spin lies 4.60 eV lower. Among the states within 0.1 eV of the edge, that vertical distance falls to about 4.51 eV. The other spin's edge lies about 4.54 eV lower.", "The gap of these bands, 1.81 eV, is well under HSE06's, 3.07, but HSE06 can overstate the gaps of such compounds, so either may be the nearer.", "The remaining notes are on the crystal's structure and ground state.", "The crystal's relaxation began in space group R-3 with 8 atoms in the primitive cell, and didn't keep that symmetry.", "The magnetic order is undecided, since the lowest states are too close to rank with confidence.", "The gap depends on the order: in r²SCAN+U and on the same k-points, another state, with opposed spins and no net moment, has a gap that is 0.14 eV wider."], "on_the_method": {"known_error": "We have no test on magnets or on bands as narrow as its electrons' and holes', whose masses depend strongly on the functional and the U, and whose real carriers often hop as small polarons."}}, "run_times": {"this_property": ["r²SCAN+U single point with band energies, 4 runs (8 atoms, 392 k-points, spin-polarised): from 17 s (bands at 260 k-points) to 20 s (bands at 320 k-points) on 16 vCPUs (AMD EPYC), summing to 76 s.", "BoltzTraP2, band interpolation and Boltzmann transport (8 atoms, 4 bands, 524 irreducible k-points): 7 s on 4 vCPUs (AMD EPYC).", "Together these used 21 vCPU-minutes."]}}